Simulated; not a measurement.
{"formula": "CsNiI3", "space_group": "P6_3/mmc", "property": "lattice thermal conductivity", "of": {"temperature_K": 300}, "method": {"name": "the phonons' Boltzmann equation with three-phonon, four-phonon and isotope scattering but none by spins, and wave-like tunnelling between branches, on forces from r²SCAN+U+rVV10", "program": "The DFT code, phono3py 4.13 and FourPhonon 1.3, with our own scripts for the force constants", "known_error": "In our test of r²SCAN near 300 K on 7 crystals with such strongly damped phonons, it was typically a factor of 1.4 from the measured value, and mostly too low. None of those was a metal or a magnet, or held hydrogen."}, "notes": ["The conductivity is a mean over directions, for the perfect lattice as it is at 0 K, whether or not that survives to this temperature.", "The force constants were fitted to the forces in 34 randomly displaced supercells, with Born charges found by perturbation theory with PBEsol+U, on the crystal as relaxed in that, with a U of 6.2 eV on Ni.", "The strongest bonds set the cubic forces' share, which says little of a loosely held atom.", "The carriers' medians are weighted by the heat that each mode carries, and that of the free path needn't be the product of the other two. These medians follow whichever modes still carry the heat, so more scattering can raise them.", "The carriers' speed along a direction is only its part that way, and the figures that name no direction are of the mean.", "Branches are counted from the lowest at each wavevector.", "The phonons' mesh has 891 wavevectors, and a listed mode's share of the heat is that of all its equivalent wavevectors together. The modes nearest Γ also stand for the longer waves that the mesh misses, so their shares, and those of the lowest frequencies, depend on the mesh. The four-phonon rates are sampled at random, so the lifetime and share of a mode that is scattered mostly that way can be far off.", "Tunnelling between branches is in the conductivity, and is left out of the shares of the heat and of the medians.", "The heat capacity and the diffusivity too are the vibrations' alone.", "Wavevectors q are in the reciprocal axes of the conventional cell.", "The values leave out spin–orbit coupling.", "The remaining notes are on the crystal's structure and ground state.", "In our tests on five chlorides and bromides, the gap in r²SCAN with a U was up to 1.5 eV too narrow.", "With spin–orbit coupling a gap in r²SCAN+U+rVV10 is usually too narrow, so it needn't be nearer the real one than the gap without.", "r²SCAN+U+rVV10 can choose the wrong magnetic order, or give one to a crystal that really has none."], "caution": "Some of these results are doubtful; see the notes after them.", "structure": {"cell": {"a": 7.987, "c": 6.699}, "sites": [["Cs", "2c", "1/3", "2/3", 0.25], ["Ni", "2a", 0, 0, 0], ["I", "6h", 0.84, 0.68, 0.25]], "relaxed_in": "r²SCAN+U+rVV10 (U = 2.4 eV on Ni)", "starting_structure": "a measured one from the Crystallography Open Database"}, "values": {"conductivity_W_per_m_K": 0.61, "conductivity_by_axis_W_per_m_K": {"a": 0.36, "b": 0.36, "c": 1.1}, "isotopically_pure_conductivity_W_per_m_K": 0.61, "conductivity_in_100_nm_grains_W_per_m_K": 0.55, "conductivity_by_axis_within_one_100_nm_grain_W_per_m_K": {"a": 0.32, "b": 0.32, "c": 1.0}, "frequency_below_which_heat_is_carried_in_100_nm_grains_cm-1": {"50%": 31, "90%": 86}, "percent_of_heat_by_the_lowest_three_branches_in_100_nm_grains": 56, "lattice_thermal_diffusivity_mm2_per_s": 0.55, "isochoric_heat_capacity_MJ_per_m3_K": 1.1, "heat_carriers": {"median_free_path_nm": 6.5, "median_speed_km_per_s": 1.4, "median_lifetime_ps": 3.9, "percent_of_heat_capacity_that_carries_half_the_heat": 3.0}, "heat_carriers_along_the_best_direction": {"median_speed_km_per_s": 1.4, "median_lifetime_ps": 3.2, "percent_of_heat_capacity_that_carries_half_the_heat": 2.7}, "heat_carriers_along_the_worst_direction": {"median_speed_km_per_s": 1.0, "median_lifetime_ps": 7.8, "percent_of_heat_capacity_that_carries_half_the_heat": 0.54}, "frequency_below_which_heat_is_carried_cm-1": {"50%": 29, "90%": 82}, "percent_of_heat_by_frequency_cm-1": {"0 to 20": 32, "20 to 40": 30, "40 to 60": 15, "60 to 80": 14, "80 to 100": 2, "100 to 120": 1, "120 to 140": 4, "over 140": 3}, "percent_of_heat_by_branch": {"1": 20, "2": 22, "3": 18, "4": 1, "5": 3, "6": 2, "7 to 30": 34}, "modes_that_carry_the_most_heat": [{"branch": 3, "at": "q = (1/9, 0, 0)", "equivalent_wavevectors": 6, "frequency_cm-1": 13, "speed_km_per_s": 2.4, "lifetime_ps": 23, "percent_of_heat": 3.6}, {"branch": 2, "at": "q = (1/9, 0, 1/11)", "equivalent_wavevectors": 12, "frequency_cm-1": 12, "speed_km_per_s": 1.7, "lifetime_ps": 23, "percent_of_heat": 2.8}, {"branch": 3, "at": "q = (1/9, 0, 1/11)", "equivalent_wavevectors": 12, "frequency_cm-1": 15, "speed_km_per_s": 2.1, "lifetime_ps": 14, "percent_of_heat": 2.7}, {"branch": 2, "at": "q = (1/9, 1/9, 1/11)", "equivalent_wavevectors": 12, "frequency_cm-1": 14, "speed_km_per_s": 2.3, "lifetime_ps": 11, "percent_of_heat": 2.0}, {"branch": 1, "at": "q = (2/9, 1/9, 1/11)", "equivalent_wavevectors": 24, "frequency_cm-1": 16, "speed_km_per_s": 2.2, "lifetime_ps": 6.1, "percent_of_heat": 1.8}, {"branch": 2, "at": "q = (1/9, 0, 0)", "equivalent_wavevectors": 6, "frequency_cm-1": 8, "speed_km_per_s": 1.4, "lifetime_ps": 34, "percent_of_heat": 1.8}, {"branch": 3, "at": "q = (0, 0, 1/11)", "equivalent_wavevectors": 2, "frequency_cm-1": 13, "speed_km_per_s": 2.8, "lifetime_ps": 25, "percent_of_heat": 1.6}, {"branch": 1, "at": "q = (2/9, 0, 1/11)", "equivalent_wavevectors": 12, "frequency_cm-1": 15, "speed_km_per_s": 2.3, "lifetime_ps": 8.8, "percent_of_heat": 1.5}], "heat_capacity_weighted_anharmonic_linewidth_percent_of_frequency": 5.3, "cubic_forces_at_classical_thermal_displacements_percent_of_harmonic": 28, "four_phonon_percent_of_heat_carrying_phonons_scattering": 22, "tunnelling_percent_of_conductivity": 13}, "ground_state": {"method": "r²SCAN+U+rVV10", "program": "dft", "energy_above_hull_meV_per_atom": 0, "magnetic_order": "antiferromagnetic"}, "notes_on_the_results": {"notes": ["The forces are those of the antiferromagnetic state that was calculated, at 0 K. Its spins then have less symmetry than the crystal, so the fit averages the force constants over their domains, and misses the harmonic forces by 0.8%. Heat that the spins carry is left out, and so is their scattering of phonons. That scattering would lower the lattice's part, above all where the spins are disordered. In our test at 300 K, MnF₂, MnO and MnTe, and NiO and Fe₂O₃ with a U, came out at 0.7 to 1.4 times their measured conductivities, but Cr₂O₃ at 3.4 times.", "The conductivity would be 32% higher without four-phonon scattering, and unchanged in the relaxation-time approximation.", "Our own correction for the longest sound waves, which phono3py's mesh samples poorly, gives 6% of the conductivity.", "The grains' walls are taken to scatter every phonon. The conductivity in grains includes 0.08 W/(m K) of tunnelling, which was calculated again with the walls' scattering added to the modes' widths. The values by axis within one grain include tunnelling.", "Tunnelling isn't calculated again for the mean values without four-phonon scattering and with one isotope of each element, but is held at 0.08 W/(m K).", "By the fitted force constants, the lowest optical mode at Γ is 33 cm⁻¹, moving the atoms mostly perpendicular to c, with 100% of its kinetic energy on I; and the lowest mode of the waves that double the cell, at M, is 13 cm⁻¹, moving the atoms mostly along c, with 84% of its kinetic energy on I and 13% on Ni. Under 40 cm⁻¹ the fit can be off by tens of cm⁻¹, and can hide a weak instability. A mode can be low because its atoms are heavy, so these shares needn't show which atom is held most loosely.", "At 300 K its phonons are strongly damped. Heat then also shifts their frequencies, which is left out, and can change the value by a third or more.", "A separate calculation of its harmonic spectrum, by frozen waves, found no imaginary mode at its own wavevectors.", "The remaining notes are on the crystal's structure and ground state.", "The ground state's band edges weren't searched for again with spin–orbit coupling, so its gap with that may be too wide."]}, "run_times": {"this_property": ["Drawing of randomly displaced supercells: 1 s on 4 vCPUs (AMD EPYC).", "r²SCAN+U+rVV10 single point, 38 runs (spin-polarised): from 37 s (60 atoms, 3 k-points) to 4.5 min (100 atoms, 2×2×2 k-mesh) on 16 vCPUs (AMD EPYC), summing to 54 min.", "PBEsol+U single point (20 atoms, 18 k-points, spin-polarised): 30 s on 4 vCPUs (AMD EPYC).", "PBEsol+U relaxation, 2 runs (20 atoms, spin-polarised): 14 s (18 k-points, 5 steps) and 19 s (60 k-points, 2 steps) on 16 vCPUs.", "PBEsol+U single point with band energies, 2 runs (20 atoms, 60 k-points, spin-polarised): 14 s (bands at 4 k-points) and 45 s (bands at 36 k-points) on 16 vCPUs (AMD EPYC).", "PBEsol+U DFPT permittivity and Born charges with their ground state (20 atoms, 36 k-points, further k-points of its own for the field's response, spin-polarised): 2.8 min on 16 vCPUs (AMD EPYC).", "phono3py and FourPhonon, phonon Boltzmann transport with three-phonon scattering and randomly sampled four-phonon processes, after a fit of force constants to given forces (10 atoms, 891 three-phonon q-points): 2.6 min on 16 vCPUs (AMD EPYC).", "Together these used 16 vCPU-hours."]}}